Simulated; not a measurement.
{"step": "CH3CH2I* → CH2CH2I* + H*", "covered_by": "O*, 10 in the cell, or 9.8 a nm²", "face": "Ru(0001)", "about": "Part of a network of reactions for the thermal atomic layer deposition of Ru on itself. The slab was cut from the crystal at rev-vdW-DF2's lattice (a = 2.711, c = 4.276 Å), and is 6.4 Å thick, with its lowest 50% of atoms held. In rev-vdW-DF2's tests of this slab with Cl, CO and an adatom, a finer k-mesh than the energies' moved an energy of adsorption by up to 0.01 eV (0.5%), a wider cell (where the site was the same) by 0.01 eV (0.6%), and more held layers by 0.07 eV (3.3%), where the percentages are of those energies' mean size.", "method": "Plane-wave PAW DFT in our DFT code. rev-vdW-DF2 made the structures and vibrations, from starts that learned potentials proposed, and r²SCAN+rVV10, optB88-vdW and RPBE are single points on those structures. optB88-vdW is close kin to rev-vdW-DF2, so their agreement shows little. RPBE has no dispersion, so it binds large fragments too weakly, to the slab and to each other. A star marks what is adsorbed. Energies are electronic, with no zero-point energy unless they say so. PET-MAD ran with D3 dispersion. The slab is Ru64, with its lowest 32 atoms held, in a cell of 1.02 nm² by 25 Å, with a dipole correction. Its k-mesh is 2×2 shifted for structures and 3×3 shifted for energies, which are extrapolated from a Gaussian smearing of 0.2 eV. Each energy had a search for lower electronic states. rev-vdW-DF2's also tested for a magnet, and the other methods have spin only where it found one. In a bond or a structure the slab's atoms are marked (s) and the layer's (l), and z is from the slab's highest atom under the layer alone. Atoms count as bonded within 1.22 times the sum of their covalent radii plus 0.1 Å, and hollows of different stacking aren't told apart. Wavenumbers are with the slab held still, so by the reduced mass the stretch of a bond to one of its atoms is too low, by up to about half where that atom is much the lighter. The layer is held still too, so the stretch of a heavy atom's bond to one of its light atoms can be several times too low. The layer's copies are spectators, and whatever the equation names is added to them. Every structure has that same count, which stay whole on the slab but are arranged anew, and its energy is taken against the layer alone, as its own search arranged it, which needn't be the lowest way. What is added can squeeze the spectators into the rest of a small cell, which can cost more than on a wide face at this coverage. Only a metal atom that is added, bare or in a complex, may bond to spectators, and not if one of its ligands is their like. Any other bond to one counts as another species, and so as another step. Whether such a layer would form, or last at a process's temperature, isn't tested here. Each reactant and product is at its lowest found, in a cell of its own with the whole layer.", "the_layer_alone_in_rev-vdW-DF2": {"copies_by_their_bonds": {"O to 3 Ru": 10}}, "search": "The learned potential PET-MAD began 18 scans and 40 guesses with the bonds half made, tried tops in 112 further arrangements of the spectators, and refined the lowest. DFT tried 3 of its lowest paths, and a lower one may exist. Moves between sites, of the spectators too, are taken to be faster than the step.", "known_errors": ["Against 15 barriers of small molecules on Ru, Rh, Ir and NiAl, derived from measurements (three are those of functionals that match molecular beams, one of them RPBE), the mean absolute error was 0.41 eV (46% of the mean size) in rev-vdW-DF2, 0.50 (55%) in r²SCAN+rVV10, 0.35 (39%) in optB88-vdW and 0.16 (18%) in RPBE. On average rev-vdW-DF2 put the 7 from the gas 0.56 eV (77%) too low, the 5 splittings on the surface 0.29 eV (31%) too low and the 3 recombinations 0.28 eV (22%) too high. In rev-vdW-DF2, 29 differences between them of over 0.2 eV (0.87 on average) were 58% off, and 86% had the right sign. So rev-vdW-DF2 missed our pass mark (0.2 eV and 25%, with differences under 50% off and 85% right in sign). RPBE met it. Trends between faces are barely tested. No measured case had a halogen, a precursor or a large ligand, or was on Mo or a silicide.", "That check is of clean faces. Among spectators only two values were checked, water's binding among O on Ru and CO's barrier to burning among O on Rh (with 0.44 of a layer, against the measured 0.5), and the mean absolute error was 0.18 eV (20% of the mean size) in rev-vdW-DF2, 0.33 (37%) in r²SCAN+rVV10, 0.18 (21%) in optB88-vdW and 0.27 (30%) in RPBE. These are too few for a pass.", "A lower arrangement may exist. A fragment that is no step's reactant has seldom had such a start.", "Of 161 random states and tops on covered faces, a search twice as long from another seed found one lower by over 0.1 eV for 29 (18%), by 1.12 eV at most, and only a higher one for 25. It found one for 1 of the 2 that had none.", "In 14 random cases with no spin in the narrower cells, VASP's r²SCAN+rVV10 gave the saddles' heights over their two ends within 0.008 eV of this program's on average (1.0% of their mean size), and 0.04 eV at worst."], "outcome": "The top is a saddle that was converged on DFT's forces, with a negative curvature along its mode. DFT relaxations from its two sides gave the structures before and after it. Those could stop at 0.05 eV/Å, so either may be a shelf and no true minimum.", "top_above_the_reactants_eV": {"covered": {"rev-vdW-DF2": 1.23, "r²SCAN+rVV10": 1.17, "optB88-vdW": 1.38, "RPBE": 1.68, "range": "0.51 eV, 37% of their mean size (0.21 eV without RPBE)"}, "clean": {"rev-vdW-DF2": 0.1, "r²SCAN+rVV10": 0.13, "optB88-vdW": 0.11, "RPBE": 0.17}}, "top_above_the_free_molecule_eV": {"covered": {"rev-vdW-DF2": 0.0, "r²SCAN+rVV10": -0.28, "optB88-vdW": 0.07, "RPBE": 1.55, "range": "1.83 eV, 385% of their mean size (0.35 eV without RPBE)", "signs": "differ"}, "clean": {"rev-vdW-DF2": -1.33, "r²SCAN+rVV10": -1.51, "optB88-vdW": -1.28, "RPBE": -0.28}}, "top_above_the_products_eV": {"covered": {"rev-vdW-DF2": 0.54, "r²SCAN+rVV10": 0.56, "optB88-vdW": 0.55, "RPBE": 0.51, "range": "0.05 eV, 9% of their mean size (0.02 eV without RPBE)"}}, "reaction_energy_eV": {"covered": {"rev-vdW-DF2": 0.68, "r²SCAN+rVV10": 0.62, "optB88-vdW": 0.83, "RPBE": 1.17, "range": "0.55 eV, 67% of their mean size (0.21 eV without RPBE)", "signs": "agree"}}, "rise_of_the_top_from_the_clean_face_eV": {"rev-vdW-DF2": 1.33, "r²SCAN+rVV10": 1.23, "optB88-vdW": 1.36, "RPBE": 1.83, "range": "0.60 eV, 42% of their mean size (0.13 eV without RPBE)", "signs": "agree"}, "rates": {"about": "By transition-state theory, at kT/h over the highest in free energy of the top and the two sides, with no tunnelling, diffusion or count of equivalent paths. Where two fragments meet, a constant is per site, and is to be multiplied by both coverages. The adsorbate's atoms vibrate harmonically on a rigid slab, with imaginary modes and those under 50 cm⁻¹ raised to that, which understates the entropy of what is loosely bound. They leave out the layer's own vibrations and the entropy of its arrangements.", "°C": [200, 300, 400], "forward": {"rev-vdW-DF2_zero_point_change_to_the_top_eV": -0.15, "rev-vdW-DF2_prefactor_over_the_top_at_300_°C_per_s": "5.7e+11", "log10_rate_constant_per_s": {"rev-vdW-DF2": [0.3, 2.3, 3.7], "r²SCAN+rVV10": [0.8, 2.8, 4.1], "optB88-vdW": [-1.4, 0.9, 2.6], "RPBE": [-4.5, -1.7, 0.3], "range": [5.3, 4.5, 3.8], "range_without_RPBE": [2.2, 1.9, 1.5]}}, "backward": {"rev-vdW-DF2_zero_point_change_to_the_top_eV": -0.03, "rev-vdW-DF2_prefactor_over_the_top_at_300_°C_per_s": "1.5e+13", "log10_rate_constant_per_s": {"rev-vdW-DF2": [7.7, 8.7, 9.4], "r²SCAN+rVV10": [7.6, 8.6, 9.3], "optB88-vdW": [7.6, 8.6, 9.4], "RPBE": [8.1, 9.0, 9.7], "range": [0.5, 0.4, 0.4], "range_without_RPBE": [0.1, 0.1, 0.1]}}, "from_the_gas": {"about": "Of an ideal gas that is trapped at every collision, and then either leaves or takes this step, on 15 sites a nm². It assumes a free way to where the path begins, which may be a ready hole in the layer, so the real chance may be orders of magnitude lower.", "collisions_per_site_and_s_at_10_Pa": [6500.0, 5900.0, 5400.0], "log10_chance_per_collision_if_the_way_in_is_free": {"rev-vdW-DF2": [-3.9, -4.0, -4.0], "r²SCAN+rVV10": [-1.0, -1.6, -1.9], "optB88-vdW": [-4.7, -4.6, -4.6], "RPBE": [-20.5, -17.7, -15.6], "range": [19.5, 16.1, 13.7], "range_without_RPBE": [3.7, 3.0, 2.7]}}}, "in_rev-vdW-DF2": {"apart": {"CH3CH2I*": "I to 1 Ru", "CH2CH2I*": "C to 1 Ru; I to 1 Ru", "H*": "H to 3 Ru"}, "along_the_path": {"before": {"eV_against_the_top_on_the_structures_mesh": -0.78, "parting_C1–H2_Å": 1.11, "bonded": "I to 1 Ru"}, "top": {"eV_against_the_top_on_the_structures_mesh": 0.0, "parting_C1–H2_Å": 1.59, "bonded": "C to 1 Ru; H to 1 Ru; I to 1 Ru"}, "after": {"eV_against_the_top_on_the_structures_mesh": -0.27, "parting_C1–H2_Å": 2.23, "bonded": "C to 1 Ru; H to 3 Ru; I to 1 Ru"}}, "at_the_top": {"bonds_to_the_slab_Å": {"C1–Ru(s)": [2.32], "H2–Ru(s)": [1.7], "I8–Ru(s)": [2.71]}, "own_bonds_Å": {"C1–H3": 1.1, "C1–H4": 1.1, "C1–C5": 1.5, "C5–H6": 1.1, "C5–H7": 1.1, "C5–I8": 2.19}, "bader_charge_e": 0.15, "bader_charges_e": {"C1": -0.17, "H2": -0.05, "H3": 0.07, "H4": 0.07, "C5": -0.13, "H6": 0.07, "H7": 0.06, "I8": 0.22}, "work_function_eV": {"the_layer_alone": 6.38, "with_it": 5.18}, "wavenumbers_cm-1": "882i 46 71 106 127 240 301 347 442 478 767 822 991 1009 1074 1138 1216 1383 1414 1708 2954 2971 3018 3040", "to_the_nearest_spectators_Å": ["H4–O(l) 2.25", "H3–O(l) 2.26", "H6–O(l) 2.74"], "structure_Å": "C1 0.00 0.00 2.23; H2 1.10 0.34 1.12; H3 -0.16 1.06 2.50; H4 -0.95 -0.54 2.31; C5 1.04 -0.59 3.13; H6 2.03 -0.12 3.08; H7 0.70 -0.66 4.18; I8 1.41 -2.68 2.58; Ru(s) 0.00 -0.14 -0.09; Ru(s) 1.37 -2.46 -0.12; O(l) -2.59 -1.63 1.21; O(l) 0.08 2.88 1.19; O(l) 3.91 0.67 1.24"}}, "notes": ["On the clean face, the saddle's mode hardly changes the reacting C–H distance, so it's mainly another motion, such as a turn, a slide or an approach to the slab."], "doubts": ["The barrier to getting through the layer from the gas has no estimate here, and may be what limits this step."], "run_times": ["a search for a fragment's layers with the learned potential PET-MAD (82 atoms): 707 s on 16 vCPUs (AMD EPYC).", "anneals by molecular dynamics, and relaxations with a learned potential, and not DFT (74 atoms): 107 s on one shared H100.", "relaxations with a learned potential, and not DFT (74 atoms): 1 s on one shared H100.", "rev-vdW-DF2 relaxation of a slab in our DFT code, 4 runs (74 atoms): 36 to 42 s each on 16 vCPUs (AMD EPYC).", "rev-vdW-DF2 single point on a slab in our DFT code, with a search for lower electronic states, 4 runs (74 to 82 atoms): 19 to 468 s each on 16 vCPUs (AMD EPYC, Intel Xeon).", "a search for a fragment's poses with the learned potential PET-MAD (72 atoms): 176 s on 16 vCPUs (AMD EPYC).", "a search for a step's saddles with the learned potential PET-MAD, 2 runs (72 to 82 atoms): 587 to 1,800 s each on 16 vCPUs (AMD EPYC, Intel Xeon).", "a search for a fragment's poses among spectators with the learned potential PET-MAD (82 atoms): 240 s on 16 vCPUs (Intel Xeon).", "rev-vdW-DF2 search for a saddle and its ends in our DFT code, with the learned potential PET-MAD choosing the steps (82 atoms): 922 s on 16 vCPUs (AMD EPYC).", "r²SCAN+rVV10 single point on a slab in our DFT code, with a search for lower electronic states, 2 runs (74 to 82 atoms): 116 to 660 s each on 16 vCPUs (AMD EPYC, Intel Xeon).", "optB88-vdW single point on a slab in our DFT code, with a search for lower electronic states, 2 runs (74 to 82 atoms): 38 to 56 s each on 16 vCPUs (AMD EPYC).", "RPBE single point on a slab in our DFT code, with a search for lower electronic states, 2 runs (74 to 82 atoms): 33 to 98 s each on 16 vCPUs (AMD EPYC, Intel Xeon).", "rev-vdW-DF2 force constants of an adsorbate by finite differences in our DFT code, 2 runs (82 atoms): 397 to 425 s each on 16 vCPUs (AMD EPYC)."]}